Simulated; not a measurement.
{"film": "amorphous In–Ga–Zn oxide (In:Ga:Zn = 2:1:3)", "defect": "an oxygen vacancy", "method": "Plane-wave PAW DFT in VASP 6.6.1, with the potentials In_d, Ga_d_GW, Zn, O and H, at 450 eV, in a periodic amorphous cell of about 72 metal atoms, made self-consistent at the one k-point (¼, ¼, ¼). Each run begins with a rough one in PBEsol, which in a charged cell gives a BRMIX warning, as it starts from neutral atoms. Every run is a single point at a structure that r²SCAN relaxed in our DFT code, in a cell that a learned potential had quenched. A defect's structure is a minimum from a search about one site. It needn't be the lowest there, nor its charge the stable one. The cell has one defect for about 100 O, and a uniform background cancels any charge. Its O are matched to the perfect film's by the least movement, which also names any vacant site, and a distance from the defect is from the nearest of that site and its H. The O K edge is the absorption of X-rays by one O's 1s electron, in the dipole approximation, as the mean of three polarisations. The cell is made self-consistent, without spin, with a whole 1s electron or half of one taken from that O and from the cell, in the meta-GGA r²SCAN or LAK. With that density held, the empty levels are found at four special k-points. A line's energy is its level, plus the cost in total energy of the whole hole in the same functional, plus one constant for each method, which puts crystalline ZnO's highest peak at 537.6 eV, the median of seven published spectra, which span 1.1 eV. Lines are Gaussians, 1 eV wide at half height, and there are no vibrations or excitations of a second electron. Everything is for 528 to 548 eV. The edge is where the cross-section first reaches 0.25 Mb, the mean energy is weighted by it, and a peak is a maximum that stands out by 3% of the highest. An initial-state shift is the depth of r²SCAN's 1s level with no hole, less the mean in the perfect cell. For that, the levels of the half of the atoms that lie furthest from the defect are aligned with the perfect cell's. The O is the hydroxyl's, or at a vacancy the one within 4 Å whose level the vacancy changes most, up or down. It's compared with the O at the same site of the perfect film. A film's spectrum would be the mean over all its O. In, Ga and Zn count as bonded to O within 2.65, 2.35 and 2.5 Å, and to H within 2.45, 2.2 and 2.25, and H to O within 1.3.", "film's_making": "The film is modelled by 7 cubic, periodic and stoichiometric cells of 162 atoms, with no surface and no hydrogen of their own. A learned potential cooled each from a melt, at 10 K/ps from 1,900 to 700 K, at no pressure. 3 more of this film's cells were dropped for beginning to crystallise. r²SCAN relaxed the cells to zero pressure, though a cube keeps a shear stress of about 1 GPa, and aged them: it put a vacancy (neutral, and +2) or a proton at each O, or a hydride beside each metal atom, relaxed, undid that and relaxed again, and kept any form that was over 0.04 eV lower with no O–O or metal–metal bond. A wider search can still find lower ones. A sputtered or ALD film isn't made so, and its structure may differ.", "known_errors": "At three sites in r²SCAN with a whole hole, a 3×3×3 mesh in place of the four k-points changed the cross-section by 1% on average, and moved the edge and peaks by at most 0.1 eV, though a faint peak can come or go. No larger cell was tried, and no second code has repeated a spectrum.", "lab_check": "Six measured peaks of crystalline β-Ga₂O₃, In₂O₃ and Mg(OH)₂ were compared with our nearest ones. On the scale that we had fixed beforehand, from the highest peaks of ZnO and MgO, r²SCAN's with a whole hole were 1.0 eV off on average, or 30% of the peaks' spacing, which misses our bar of 15%. That matched different peaks of MgO, so after seeing the spectra we set the scale here on ZnO alone. On it the miss is 0.5 eV (15%) with a whole hole in either functional, which is no fresh test. Half a hole does as well on the oxides, but gives no separate first peak in the hydroxide. The heights weren't checked, and we found no measured spectrum of a film like these or of a defect.", "series": "O K edges: oxygen vacancies in amorphous In–Ga–Zn oxide (In:Ga:Zn = 2:1:3)", "cell": {"name": "cell 4, site 109", "atoms_with_no_defect": "In24 Ga12 Zn36 O90", "side_Å": 12.63, "film's_density_g/cm³": 6.06}, "charge": "0", "metals_about_the_vacant_site_in_the_perfect_film": "GaZn3", "atoms_within_4_Å_of_the_defect_or_described_below,_by_their_numbers_in_this_cell,_xyz_in_Å": "the vacant site: 0.00 0.00 0.00; Ga 30: -0.22 1.47 -0.48; Zn 55: 1.70 -0.15 -0.18; Zn 36: 0.07 -0.41 1.87; Zn 47: -2.13 -0.74 -0.94; O 150: -2.06 1.25 -0.82; O 89: -1.84 -0.45 2.17; O 113: 0.19 2.99 0.49; O 151: 2.14 -0.80 -2.04; O 126: -1.16 -0.73 -2.74; O 102: -1.92 -2.41 0.05; O 135: 2.63 1.63 -0.50; O 82: 0.21 2.19 -2.23; O 121: 0.57 1.21 2.95; O 76: 0.44 -2.34 2.21; O 91: 2.91 -1.15 0.97; Zn 50: -0.31 -3.30 0.63; Ga 29: -0.23 2.76 2.26; Zn 44: 0.63 -0.96 -3.45; O 130: 0.83 -3.49 -1.02; In 5: -1.63 1.21 -3.19; In 7: 2.32 1.85 -2.66; Zn 70: -2.79 -2.08 1.96", "about_this_form": ["In r²SCAN this form's highest filled level lies 0.3 to 0.7 eV under the conduction edge. "], "O": "atom 130", "is": "the most changed O within 4 Å", "neighbours_(and_how_many_O_each_metal_has)": "Zn at 1.94 Å (5 O), Zn at 2.01 Å (4 O), In at 2.21 Å (6 O), In at 2.21 Å (5 O)", "from_the_defect_Å": 3.73, "in_the_perfect_film": "Zn at 1.93 Å (5 O), Zn at 2.02 Å (4 O), Zn at 2.09 Å (5 O), In at 2.17 Å (6 O)", "moved_from_there_Å": 0.52, "initial-state_shift_in_r²SCAN_eV": -0.1, "of_which_the_change_from_the_perfect_film_eV": 0.3, "absorption_in_the_perfect_film": {"cross-section_in_Mb_at_every_0.5_eV_from_528_eV": {"r²SCAN, whole hole": "0.00 0.00 0.00 0.00 0.01 0.03 0.08 0.15 0.23 0.34 0.49 0.63 0.67 0.75 0.92 0.99 1.02 1.02 1.05 1.12 1.09 0.87 0.65 0.60 0.58 0.50 0.41 0.37 0.31 0.31 0.35 0.37 0.34 0.27 0.23 0.24 0.25 0.25 0.24 0.24 0.28", "r²SCAN, half a hole": "0.00 0.00 0.00 0.01 0.04 0.09 0.15 0.20 0.28 0.38 0.48 0.55 0.59 0.74 0.86 0.93 1.00 1.05 1.17 1.35 1.39 1.15 0.98 0.93 0.81 0.65 0.57 0.48 0.44 0.45 0.47 0.46 0.36 0.30 0.30 0.30 0.29 0.27 0.26 0.29 0.34", "LAK, whole hole": "0.00 0.00 0.00 0.00 0.01 0.04 0.09 0.16 0.23 0.34 0.48 0.60 0.66 0.76 0.93 1.00 1.00 0.97 1.00 1.07 1.05 0.84 0.63 0.57 0.55 0.47 0.39 0.35 0.31 0.30 0.34 0.36 0.33 0.26 0.23 0.24 0.24 0.24 0.24 0.24 0.28"}, "peaks_in_eV_(and_Mb)": {"r²SCAN, whole hole": "537.7 (1.13), 543.4 (0.37)", "r²SCAN, half a hole": "537.8 (1.41)", "LAK, whole hole": "535.8 (1.00), 537.7 (1.09), 543.4 (0.36)"}, "edge_eV": {"r²SCAN, whole hole": 532.11, "r²SCAN, half a hole": 531.83, "LAK, whole hole": 532.12}, "mean_energy_eV": {"r²SCAN, whole hole": 538.24, "r²SCAN, half a hole": 538.52, "LAK, whole hole": 538.22}}, "absorption_with_the_defect": {"cross-section_in_Mb_at_every_0.5_eV_from_528_eV": {"r²SCAN, whole hole": "0.00 0.00 0.00 0.00 0.01 0.04 0.11 0.21 0.35 0.57 0.79 0.89 0.83 0.78 0.79 0.72 0.66 0.72 0.80 0.91 0.96 0.82 0.62 0.51 0.50 0.50 0.47 0.41 0.32 0.28 0.29 0.31 0.35 0.38 0.38 0.35 0.34 0.35 0.32 0.29 0.33", "r²SCAN, half a hole": "0.00 0.00 0.00 0.01 0.04 0.09 0.17 0.26 0.40 0.59 0.81 0.92 0.87 0.88 0.85 0.74 0.73 0.77 0.89 1.14 1.22 1.00 0.78 0.70 0.69 0.68 0.63 0.49 0.39 0.36 0.37 0.39 0.42 0.45 0.41 0.39 0.42 0.38 0.33 0.35 0.41", "LAK, whole hole": "0.00 0.00 0.00 0.00 0.01 0.05 0.12 0.22 0.36 0.57 0.78 0.87 0.81 0.77 0.78 0.71 0.64 0.69 0.76 0.88 0.94 0.80 0.59 0.48 0.47 0.47 0.44 0.40 0.32 0.27 0.28 0.31 0.34 0.38 0.37 0.34 0.34 0.35 0.32 0.29 0.33"}, "peaks_in_eV_(and_Mb)": {"r²SCAN, whole hole": "533.5 (0.89), 537.9 (0.97), 544.6 (0.38)", "r²SCAN, half a hole": "533.5 (0.92), 537.8 (1.23), 544.5 (0.45)", "LAK, whole hole": "533.5 (0.87), 537.9 (0.94), 544.7 (0.38)"}, "edge_eV": {"r²SCAN, whole hole": 531.68, "r²SCAN, half a hole": 531.44, "LAK, whole hole": 531.64}, "mean_energy_eV": {"r²SCAN, whole hole": 538.32, "r²SCAN, half a hole": 538.45, "LAK, whole hole": 538.31}}, "change_from_the_perfect_film_eV": {"edge": {"r²SCAN, whole hole": -0.43, "r²SCAN, half a hole": -0.39, "LAK, whole hole": -0.48}, "mean energy": {"r²SCAN, whole hole": 0.08, "r²SCAN, half a hole": -0.07, "LAK, whole hole": 0.09}}, "run_times": ["r²SCAN ground state, with core levels and field gradients, in VASP, 2 runs (161 to 162 atoms): 672 to 1,017 s each on 16 vCPUs (Intel Xeon).", "r²SCAN single point with a core hole, and its absorption at that density, in VASP, 2 runs (161 to 162 atoms): 1,236 to 1,657 s each on 16 vCPUs (AMD EPYC, Intel Xeon).", "r²SCAN single point with half a core hole, and its absorption at that density, in VASP, 2 runs (161 to 162 atoms): 1,244 to 2,008 s each on 16 vCPUs (AMD EPYC, Intel Xeon).", "LAK single point with a core hole, and its absorption at that density, in VASP, 2 runs (161 to 162 atoms): 1,884 to 3,661 s each on 16 vCPUs (AMD EPYC, Intel Xeon).", "LAK ground state, with core levels and field gradients, in VASP, 2 runs (161 to 162 atoms): 457 to 685 s each on 16 vCPUs (AMD EPYC)."]}